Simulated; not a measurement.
{"formula": "HoPt", "space_group": "Pnma", "property": "relaxed structure and formation energy", "method": {"name": "r²SCAN", "program": "our DFT code", "known_error": "On compounds of trivalent lanthanides with 4f in the core in our tests, it missed measured volumes by 1.5% and five formation enthalpies by 0.1 eV per atom on average. Its competing phases and elements may have used one too. Put on one zero, their energies agreed within 0.13 meV per atom in nine of ten, but about one magnetic run in fifty ended in another state."}, "notes": ["A learned potential took the relaxation's first steps, and DFT finished it. No distortion of lower symmetry was looked for, except any that an order of spins or orbitals brings, so the crystal may be unstable against one.", "The values with spin–orbit coupling rest on a further run, with no atom moved. All the others leave it out. In our tests on six compounds, our DFT code and VASP differed by 0.01 eV per atom on average in the coupling's effect on the formation energy. The coupling's change in the states at the Fermi level is from a coarse mesh of k-points, which in our tests left it up to 0.06 per eV per atom off.", "The hull is built from a list of measured and predicted phases of these elements, in the same method. Most of those were relaxed by a learned potential and then loosely by DFT, which in a few left the potential's cell as it was.", "The states at the Fermi level are averaged over about 0.1 eV.", "Ho is calculated as trivalent, with its 4f electrons held in the core, so their moment and levels are left out. Its PAW file is pslibrary's, regenerated with an added f projector that was set by agreement with VASP.", "Its values with spin–orbit coupling are our DFT code's without it, plus the changes that VASP finds in r²SCAN, since our DFT code can't add it with our PAW files that hold 4f electrons in the core."], "structure": {"cell": {"a": 6.969, "b": 4.472, "c": 5.507}, "sites": [["Ho", "4c", 0.1829, 0.25, 0.1417], ["Pt", "4c", 0.0436, 0.25, 0.6562]], "relaxed_in": "r²SCAN", "before_relaxation": {"source": "a calculated one from the Materials Project", "space_group": "Pnma", "cell": {"a": 6.955, "b": 4.498, "c": 5.508}, "sites": [["Ho", "4c", 0.182, 0.25, 0.1404], ["Pt", "4c", 0.0434, 0.25, 0.6552]]}}, "values": {"formation_energy_eV_per_atom": -1.416, "energy_above_hull_meV_per_atom": 0, "band_gap_eV": 0.0, "states_at_fermi_level_per_eV_per_atom": 0.52, "unenhanced_sommerfeld_coefficient_mJ_per_K2_per_mol_of_atoms": 1.23, "density_g_per_cm3": 13.93, "volume_Å3_per_atom": 21.46, "magnetic_order_without_4f_moments": "none", "formation_energy_with_spin_orbit_eV_per_atom": -1.396, "band_gap_with_spin_orbit_eV": 0.0, "states_at_fermi_level_with_spin_orbit_per_eV_per_atom": 0.52, "dimensions_of_bonding": 3, "is_polar": false, "nearest_neighbours_Å": {"Ho–Pt": 2.84}, "neighbours": {"Ho": "7 Pt at 2.84 to 3.00 Å and 8 Ho (4 at 3.67, 2 at 3.68 and 2 at 3.73 Å)", "Pt": "7 Ho at 2.84 to 3.00 Å and 2 Pt at 2.89 Å"}, "lowest_mixture_of_other_formulas": [{"formula": "Ho5Pt4", "space_group": "Pnma", "share_of_atoms": 0.562, "formation_energy_eV_per_atom": -1.291, "structure_is_from": "the Materials Project"}, {"formula": "Ho3Pt4", "space_group": "R-3", "share_of_atoms": 0.438, "formation_energy_eV_per_atom": -1.361, "structure_is_from": "the Materials Project"}], "energy_above_that_mixture_meV_per_atom": -95}, "measured": ["Measured: formation enthalpy -243.5 kJ/mol (298 K, high temperature calorimetry)."], "notes_on_the_results": {"notes": ["The formation energy is relative to hcp Ho (with weak ferromagnetic 5d moments in r²SCAN; another order or stacking of that metal may lie slightly lower) and fcc Pt.", "Only estimates put some other structures of this formula higher, so one may still be lower. They rest partly on a stored DFT result in VASP's r²SCAN, shifted by a fit to the scale of our DFT code's r²SCAN, and partly on a structure that a learned potential relaxed, and DFT didn't. The nearest are in space groups Cmcm and Pm-3m, and are estimated to lie about 20 and 75 meV per atom higher.", "The relaxed crystal is itself among the listed phases, one from the Materials Project, and the Materials Project or the COD lists a sample in its space group.", "Formation energies here have false steps from one lanthanide to the next. The energy above the hull mostly cancels these steps. These calculations overstate the lanthanides' contraction. In our r²SCAN tests against measured cells, insulators' volumes were typically 2% too large with Pr or Nd and 1 to 2% too small with Dy to Tm, against 0.5% too large with Y, La or Lu.", "No lower state came from starting with parallel spins.", "In r²SCAN the crystal came out without moments, but a metal with much Ho can have a lower state with weak 5d moments, as the element has. Its formation energy, and any height above the hull, would then be slightly too high."]}, "run_times": {"relaxation_and_ground_state": ["The learned potential PET-OMat, first guess at the structure, which DFT may not use (8 atoms): 10 s on 4 vCPUs (Intel Xeon).", "Our DFT code, r²SCAN single point, 5 runs (8 atoms): from 10 s (180 k-points, light settings) to 22 s (480 k-points) on 4 vCPUs (AMD EPYC), summing to 73 s.", "Our DFT code, r²SCAN relaxation (8 atoms, 240 k-points, 5 steps): 6 s on 16 vCPUs (AMD EPYC).", "Our DFT code, r²SCAN single point with band energies (8 atoms, 240 k-points, bands at 240 k-points): 10 s on 16 vCPUs (AMD EPYC)."]}}